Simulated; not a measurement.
{"formula": "NaLaSe2", "space_group": "R-3m", "property": "electronic permittivity and Born charges", "method": {"name": "HSE06 perturbation theory, with the ions held, on the structure from r²SCAN+rVV10", "program": "dft", "known_error": "In our tests of HSE06 on 19 crystals without moments, the electronic permittivity was typically 2% from the measured one, and at worst 35% too low."}, "notes": ["The indices and the reflectance, at normal incidence, hold well below the gap and above the vibrations, and the polarisability is by Clausius and Mossotti's relation. A single permittivity is a mean over directions, and the single index and the reflectance follow from the mean electronic permittivity. The principal indices are listed lowest first, and the birefringence is their spread.", "Tensors have x along a and y in the plane of a and b, and a Born tensor is that of the atom at its site's listed position, with a row for each direction of the field.", "The structure's stability wasn't tested in HSE06.", "The remaining notes are on the crystal's structure and ground state.", "The gap in r²SCAN+rVV10 is typically 20 to 30% too narrow, by our tests."], "structure": {"cell": {"a": 4.351, "c": 20.517}, "sites": [["Na", "3a", 0, 0, 0], ["La", "3b", 0, 0, 0.5], ["Se", "6c", 0, 0, 0.2474]], "relaxed_in": "r²SCAN+rVV10", "starting_structure": "a calculated one from the Materials Project"}, "values": {"electronic_permittivity": 5.27, "refractive_index": 2.3, "principal_refractive_indices": [2.132, 2.374, 2.374], "birefringence": 0.242, "reflectance_below_the_gap": 0.155, "electronic_polarisability_Å3_per_formula_unit": 15.7, "electronic_permittivity_tensor": [[5.64, 0, 0], [0, 5.64, 0], [0, 0, 4.55]], "born_charges_e": [{"site": "Na", "mean": 1.3, "tensor": [[1.15, 0, 0], [0, 1.15, 0], [0, 0, 1.6]]}, {"site": "La", "mean": 3.67, "tensor": [[4.37, 0, 0], [0, 4.37, 0], [0, 0, 2.27]]}, {"site": "Se", "mean": -2.48, "tensor": [[-2.76, 0, 0], [0, -2.76, 0], [0, 0, -1.93]]}]}, "ground_state": {"method": "r²SCAN+rVV10", "program": "dft", "energy_above_hull_meV_per_atom": 0, "magnetic_order": "none"}, "run_times": {"this_property": ["HSE06 single point (4 atoms, 49 k-points): 13 s on 16 vCPUs (Intel Xeon).", "HSE06 DFPT permittivity and Born charges with their ground state (4 atoms, 49 k-points, further k-points of its own for the field's response): 24 s on 16 vCPUs (AMD EPYC).", "Together these used 9.9 vCPU-minutes."]}}